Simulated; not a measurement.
{"formula": "CuScSb2S5", "space_group": "Cmc2_1", "property": "point defect", "of": {"defect": "Mg on Cu's site"}, "method": {"name": "HSE06 supercell at one k-point, with the atoms held where r²SCAN+rVV10 left them after a search in PBEsol, and corrected for its size", "program": "VASP 6.6.1, with our DFT code for the band gap and the permittivities, and pydefect 0.10.1 for the correction"}, "notes": ["Charges from +1 to −1 were calculated, in a supercell of 54 atoms whose images lie 10.6 Å apart. There, at one mean-value k-point, away from Γ, VASP relaxed eleven defect structures with PBEsol, and then, with r²SCAN+rVV10, the best at each charge that the defect held. A relaxation stops, often at its first step in the second functional, once it is predicted to gain under 4 meV more in the first or 8 meV in the second, and that gain is counted. One that runs out of steps may have up to 50 meV left. The size correction (after Kumagai and Oba) uses a static permittivity of 13 to 40 by axis.", "This Mg has its usual valence at a charge of +1, so at −1 the last electrons may be trapped on the host's atoms beside it, or lie in its own 3s shell. Only the nearest neighbours are listed, so longer bonds may be left out.", "The remaining notes are on the crystal's structure and ground state.", "r²SCAN+rVV10 puts Cu's and Ag's filled d levels too high, so such a compound's gap is typically 0.6 to 1.1 eV too narrow, and can close."], "structure": {"cell": {"a": 3.777, "b": 17.925, "c": 11.718}, "sites": [["Cu", "4a", 0, 0.0737, 0], ["Sc", "4a", 0, 0.2997, 0.4495], ["Sb", "4a", 0, 0.3491, 0.7845], ["Sb", "4a", 0, 0.4123, 0.1866], ["S", "4a", 0, 0.0058, 0.163], ["S", "4a", 0, 0.1524, 0.4346], ["S", "4a", 0, 0.189, 0.0922], ["S", "4a", 0, 0.2115, 0.795], ["S", "4a", 0, 0.4412, 0.395]], "relaxed_in": "r²SCAN+rVV10", "starting_structure": "a calculated one from the Alexandria database"}, "values": {"host_band_gap_eV": 1.58, "stable_charges": [1, -1], "transition_levels": [{"charges": "+1/-1", "above_valence_band_eV": 1.4, "below_conduction_band_eV": 0.17}]}, "ground_state": {"method": "r²SCAN+rVV10", "program": "our DFT code", "energy_above_hull_meV_per_atom": 16, "magnetic_order": "none"}, "notes_on_the_results": {"notes": ["VASP then ran HSE06 on three of the defect's structures and on the perfect cell, with the atoms held. Those are the states that were stable in r²SCAN or might become so, and the hybrid hasn't tested any other charge. The valence-band top is the perfect cell's highest level, moved by r²SCAN's step from its k-point to the true top, and the gap of 1.6 eV is HSE06's by our DFT code. These values leave out spin–orbit coupling, which narrows the ground state's gap by 0.02 eV.", "As the Fermi level rises through the gap, the defect's charge goes from +1 to −1. (+1/−1) lies 1.40 eV above the valence-band top and 0.17 eV below the conduction-band bottom. It takes more than one electron at once (negative U), and there the charge 0 lies 0.16 eV higher by a hydrogen-like estimate.", "Counting from the valence-band top, the study from r²SCAN+rVV10's energies, in the same gap, has (+1/−1) at 1.44 eV.", "At a charge of +1, it has 4 S at 2.37 to 2.53 Å, where Cu had 4 S at 2.27 to 2.33 Å, and lies 0.4 Å off the site. At a charge of −1, it has 4 S at 2.35 to 2.51 Å, where Cu had 4 S at 2.27 to 2.33 Å, and lies 0.3 Å off the site."], "on_the_method": {"known_error": "Twenty donors' levels were 0.13 eV from measured ones on average, but the eight deeper than 0.1 eV were 0.3 off and the worst 1.2."}}, "run_times": {"this_property": ["Our DFT code, r²SCAN single point, 2 runs (18 atoms): 16 s (24 k-points) and 47 s (120 k-points) on 4 vCPUs (AMD EPYC).", "Our DFT code, r²SCAN single point with band energies, 2 runs (18 atoms, 81 k-points): 16 s (bands at 16 k-points) and 26 s (bands at 86 k-points) on 16 vCPUs (AMD EPYC).", "Our DFT code, HSE06 single point with band energies (18 atoms, 60 k-points, bands at 2 k-points): 2.4 min on 32 vCPUs (Intel Xeon).", "Our DFT code, r²SCAN single point with band energies (18 atoms, 81 k-points, bands at 4 k-points): 25 s on 4 vCPUs (Intel Xeon).", "Our DFT code, r²SCAN DFPT Γ-point phonons, permittivity and Born charges with their ground state (18 atoms, 81 k-points, further k-points of its own for the field's response): 2.3 min on 16 vCPUs (Intel Xeon).", "pydefect, finite-size charge corrections, 12 runs: 2 to 3 s each on 4 vCPUs (AMD EPYC), summing to 32 s.", "Its runs, timed or not, include those on the perfect crystal, and the semilocal search for the defect's structures."]}}